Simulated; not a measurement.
{"series": "Binding of L, with a charge of −1, to give Fe(II) with 2 × L, at a net charge of 0", "what_changes": "the ligand L", "about": "These values are gathered from the members' own records, and the series may have further members that aren't given here. A pair of members is compared in the methods that have both. The methods disagree on it if two put it in opposite orders, each by more than any stated margin, and it's otherwise too close to tell if one is within that margin. Signs are counted likewise. A percentage is null where the mean size is within the margin. Agreement between methods doesn't show that they're right.", "quantities": [{"quantity": "log₁₀ K of binding, with 12 outer waters", "methods_and_checks": ["Single points in def2-TZVPD and SMD water, with any CCSD(T) in a local approximation (DLPNO) and near its basis limit, on B3LYP-D4's structures and vibrations of the lowest forms that a learned potential proposed, at 25 °C. Any CCSD(T) has ωB97M-V's outer waters. All methods share their arrangements, which scatter by about 6 kJ/mol a solute, so small differences between members may be chance. Against 553 binding constants that were measured, or follow from measured constants, ωB97M-V's values with 12 outer waters were 2.5 powers of ten off on average (50% of their mean size), with a mean error of +1.8. The other methods' average misses were: PBE0-D3(BJ) 3.3, r²SCAN-D4 2.9, CCSD(T) 2.5 (on 131). Between like-charged cases that differ only in the ion or the ligand, the 2741 changes were off by 67% of their measured mean size, and 92% of the 1754 of a power of ten or more had the right sign. Within one oxidation state, the 2708 changes were off by 67% of their measured mean size, and 92% of the 1736 of a power of ten or more had the right sign. The check of ωB97M-V, whose marks were 2 powers of ten, 50% and 85%, was missed."], "members": [{"member": "5-aminotetrazolate, as CH₂N₅⁻", "note": "[Fe(CH₂N₅)(H₂O)₅]⁺ + CH₂N₅⁻ ⇌ [Fe(CH₂N₅)₂(H₂O)₄] + H₂O.", "ωB97M-V": 0.2, "PBE0-D3(BJ)": -0.8, "r²SCAN-D4": -0.7}, {"member": "acetate, as C₂H₃O₂⁻", "note": "[Fe(C₂H₃O₂)(H₂O)₅]⁺ + C₂H₃O₂⁻ ⇌ [Fe(C₂H₃O₂)₂(H₂O)₄] + H₂O.", "ωB97M-V": -0.4, "PBE0-D3(BJ)": 0.2, "r²SCAN-D4": 0.3}, {"member": "chloride, as Cl⁻", "note": "[FeCl(H₂O)₅]⁺ + Cl⁻ ⇌ [FeCl₂(H₂O)₄] + H₂O.", "ωB97M-V": 0.5, "PBE0-D3(BJ)": 0.8, "r²SCAN-D4": 0.6}, {"member": "cyanide, as CN⁻", "note": "[Fe(CN)(H₂O)₅]⁺ + CN⁻ ⇌ [Fe(CN)₂(H₂O)₄] + H₂O.", "ωB97M-V": 6.0, "PBE0-D3(BJ)": 6.1, "r²SCAN-D4": 6.3}, {"member": "fluoride, as F⁻", "note": "[FeF(H₂O)₅]⁺ + F⁻ ⇌ [FeF₂(H₂O)₄] + H₂O.", "ωB97M-V": 0.4, "PBE0-D3(BJ)": 0.1, "r²SCAN-D4": 0.1}, {"member": "glycinate, as C₂H₄NO₂⁻", "note": "[Fe(C₂H₄NO₂)(H₂O)₄]⁺ + C₂H₄NO₂⁻ ⇌ [Fe(C₂H₄NO₂)₂(H₂O)₂] + 2 H₂O. Its record lists a doubt.", "ωB97M-V": 7.7, "PBE0-D3(BJ)": 7.8, "r²SCAN-D4": 7.1}, {"member": "nitrate, as NO₃⁻", "note": "[Fe(NO₃)(H₂O)₅]⁺ + NO₃⁻ ⇌ [Fe(NO₃)₂(H₂O)₃] + 2 H₂O.", "ωB97M-V": 2.6, "PBE0-D3(BJ)": 3.5, "r²SCAN-D4": 4.8}, {"member": "silicate, as H₃SiO₄⁻", "note": "[Fe(H₃SiO₄)(H₂O)₅]⁺ + H₃SiO₄⁻ ⇌ [Fe(H₃SiO₄)₂(H₂O)₄] + H₂O.", "ωB97M-V": 4.4, "PBE0-D3(BJ)": 4.4, "r²SCAN-D4": 3.9}], "agreement": {"margin": 0.5, "all methods": {"on_each_member's_sign": {"agree": 4, "disagree": 0, "too_close_to_tell": 4}, "on_each_pair's_order": {"agree": 21, "disagree": 2, "too_close_to_tell": 5}}, "PBE0-D3(BJ) against ωB97M-V": {"on_each_member's_sign": {"agree": 4, "disagree": 0, "too_close_to_tell": 4}, "on_each_pair's_order": {"agree": 23, "disagree": 1, "too_close_to_tell": 4}, "mean_difference": 0.0875, "mean_absolute_difference_as_percent_of_the_mean_size": 14.9, "mean_absolute_difference_in_changes_between_members_as_percent_of_their_mean_size": 18.7}, "r²SCAN-D4 against ωB97M-V": {"on_each_member's_sign": {"agree": 4, "disagree": 0, "too_close_to_tell": 4}, "on_each_pair's_order": {"agree": 21, "disagree": 2, "too_close_to_tell": 5}, "mean_difference": 0.125, "mean_absolute_difference_as_percent_of_the_mean_size": 25.2, "mean_absolute_difference_in_changes_between_members_as_percent_of_their_mean_size": 31.1}}}, {"quantity": "log₁₀ K of binding, with no outer waters", "methods_and_checks": ["Single points in def2-TZVPD and SMD water, with any CCSD(T) in a local approximation (DLPNO) and near its basis limit, on B3LYP-D4's structures and vibrations of the lowest forms that a learned potential proposed, at 25 °C. Each species' form was chosen by ωB97M-V, allowing for outer waters, and so needn't be its lowest without them, or in another method. Against 553 binding constants that were measured, or follow from measured constants, ωB97M-V's values with no outer waters were 9.3 powers of ten off on average (185% of their mean size), with a mean error of +9.3. The other methods' average misses were: PBE0-D3(BJ) 10.0, r²SCAN-D4 10.1, LC-ωPBE-D3(BJ) 10.4, CCSD(T) 9.1 (on 188). Between like-charged cases that differ only in the ion or the ligand, the 2741 changes were off by 121% of their measured mean size, and 93% of the 1754 of a power of ten or more had the right sign. Within one oxidation state, the 2708 changes were off by 120% of their measured mean size, and 93% of the 1736 of a power of ten or more had the right sign. The check of ωB97M-V, whose marks were 2 powers of ten, 50% and 85%, was missed."]}, {"quantity": "the product's shortest bond from the centre to that ligand, in Å", "methods_and_checks": ["B3LYP-D4 in C-PCM water, with no outer waters. Each species' form was chosen by ωB97M-V, allowing for outer waters, and so needn't be its lowest without them, or in another method."], "members": [{"member": "5-aminotetrazolate, as CH₂N₅⁻", "note": "In [Fe(CH₂N₅)₂(H₂O)₄].", "B3LYP-D4": 2.118}, {"member": "acetate, as C₂H₃O₂⁻", "note": "In [Fe(C₂H₃O₂)₂(H₂O)₄].", "B3LYP-D4": 2.071}, {"member": "chloride, as Cl⁻", "note": "In [FeCl₂(H₂O)₄].", "B3LYP-D4": 2.38}, {"member": "cyanide, as CN⁻", "note": "In [Fe(CN)₂(H₂O)₄].", "B3LYP-D4": 2.144}, {"member": "fluoride, as F⁻", "note": "In [FeF₂(H₂O)₄].", "B3LYP-D4": 1.942}, {"member": "glycinate, as C₂H₄NO₂⁻", "note": "In [Fe(C₂H₄NO₂)₂(H₂O)₂].", "B3LYP-D4": 2.095}, {"member": "nitrate, as NO₃⁻", "note": "In [Fe(NO₃)₂(H₂O)₃].", "B3LYP-D4": 2.223}, {"member": "silicate, as H₃SiO₄⁻", "note": "In [Fe(H₃SiO₄)₂(H₂O)₄].", "B3LYP-D4": 1.988}]}]}